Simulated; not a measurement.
{"formula": "RbK3H4", "space_group": "I4/mmm", "property": "relaxed structure and formation energy", "method": {"name": "r²SCAN", "program": "dft", "known_error": "On compounds other than oxides and halides in our tests, it missed measured formation enthalpies by 0.06 eV per atom and volumes by 1.6% on average. Its competing phases and elements may have used any of our builds. Put on one zero, their energies agreed within 0.13 meV per atom in nine of ten, but about one magnetic run in fifty ended in another state."}, "notes": ["A learned potential took the relaxation's first steps, and DFT finished it. No distortion of lower symmetry was looked for, except any that an order of spins or orbitals brings, so the crystal may be unstable against one.", "The hull is built from a list of measured and predicted phases of these elements, in the same method. Most of those were relaxed by a learned potential and then loosely by DFT, which in a few left the potential's cell as it was.", "The formation energy leaves out zero-point energy, which matters with so much hydrogen.", "A label such as K1 counts that element's sites, in the structure's order.", "The formation energy is relative to bcc Rb, bcc K and H₂ molecules.", "Our list of phases has no other structure of this formula, so none was compared.", "The gap in r²SCAN is typically 20 to 30% too narrow, by our tests."], "structure": {"cell": {"a": 5.759, "c": 11.485}, "sites": [["Rb", "2a", 0, 0, 0], ["K", "2b", 0, 0, 0.5], ["K", "4d", 0, 0.5, 0.25], ["H", "4c", 0, 0.5, 0], ["H", "4e", 0, 0, 0.2582]], "relaxed_in": "r²SCAN", "before_relaxation": {"source": "a calculated one from the Alexandria database", "space_group": "I4/mmm", "cell": {"a": 5.734, "c": 11.434}, "sites": [["Rb", "2a", 0, 0, 0], ["K", "2b", 0, 0, 0.5], ["K", "4d", 0, 0.5, 0.25], ["H", "4c", 0, 0.5, 0], ["H", "4e", 0, 0, 0.2578]]}}, "values": {"formation_energy_eV_per_atom": -0.277, "energy_above_hull_meV_per_atom": 6, "cohesive_energy_eV_per_atom": 1.86, "band_gap_eV": 3.53, "gap_is_direct": true, "least_direct_gap_eV": 3.53, "density_g_per_cm3": 1.8, "volume_Å3_per_atom": 23.81, "magnetic_order": "none", "dimensions_of_bonding": 3, "is_polar": false, "nearest_neighbours_Å": {"K–H": 2.78, "Rb–H": 2.88}, "neighbours": {"Rb": "6 H (4 at 2.88 and 2 at 2.97 Å) [RbH₆ octahedron]", "K1": "6 H (2 at 2.78 and 4 at 2.88 Å) [KH₆ octahedron]", "K2": "6 H (2 at 2.87 and 4 at 2.88 Å) [KH₆ octahedron]", "H1": "4 K (2 at 2.87 and 2 at 2.88 Å) and 2 Rb at 2.88 Å", "H2": "5 K (1 at 2.78 and 4 at 2.88 Å) and 1 Rb at 2.97 Å"}, "lowest_mixture_of_other_formulas": [{"formula": "KH", "space_group": "Fm-3m", "share_of_atoms": 0.75, "formation_energy_eV_per_atom": -0.292, "structure_is_from": "the Materials Project"}, {"formula": "RbH", "space_group": "Fm-3m", "share_of_atoms": 0.25, "formation_energy_eV_per_atom": -0.257, "structure_is_from": "the Materials Project"}], "energy_above_that_mixture_meV_per_atom": 6}, "notes_on_the_results": {"notes": ["The relaxed crystal is itself among the listed phases, one from Alexandria.", "No moments survive from a start with parallel spins.", "The band gap is direct, at the zone-boundary point k = (0.5, 0.5, 0). Here k is in the reciprocal axes of the conventional cell."]}, "run_times": {"relaxation_and_ground_state": ["The learned potential PET-MAD, first guess at the structure, which DFT may not use (8 atoms): 10 s on 4 vCPUs (AMD EPYC).", "r²SCAN single point, 2 runs (8 atoms): 5 s (75 k-points, spin-polarised) and 6 s (200 k-points) on 4 vCPUs (AMD EPYC).", "r²SCAN relaxation (8 atoms, 75 k-points, 4 steps): 6 s on 4 vCPUs (AMD EPYC).", "r²SCAN single point with band energies, 3 runs (8 atoms, 75 k-points): from 5 s (bands at 13 k-points) to 8 s (bands at 50 k-points) on 4 vCPUs (AMD EPYC), summing to 19 s.", "Together these used 3.1 vCPU-minutes."]}}